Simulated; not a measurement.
{"formula": "GeSb2Se4", "space_group": "R-3m", "property": "refractive index and optical absorption", "method": {"name": "r²SCAN with spin–orbit coupling, by independent particles, with the shift that would give HSE06's gap without the coupling, and without excitons, local fields or phonons", "program": "dft", "known_error": "In our tests it missed 15 measured gaps of compounds of Tl, Pb or Bi by 0.4 eV on average, mostly too low, and eight refractive indices were 4% too high."}, "notes": ["Each transition is smeared by 0.1 eV, which limits how well an onset is placed.", "Local fields would lower the index and the absorption most for light polarised perpendicular to its layers. In our tests on four layered semiconductors, that index less the one within the layers was 0.2 to 0.6 too high, so a large birefringence may be half the real one, and a small one many times too small or of the wrong sign.", "The remaining notes are on the crystal's structure and ground state.", "The ground state's two gaps alone don't show whether spin–orbit coupling has inverted the bands."], "caution": "The crystal's structure or ground state is in some doubt; see the notes after the results.", "values": {"refractive_index_at_long_wavelengths": 5.31, "electronic_permittivity": 28.2, "refractive_index_at_589_nm": 5.65, "refractive_index_at_589_nm_by_polarisation": {"across c": 5.26, "along c": 6.73}, "birefringence_at_long_wavelengths": 0.416, "birefringence_at_589_nm": 1.468, "abbe_number": null, "onset_of_direct_absorption_at_1_per_μm_eV": 0.65, "onset_above_band_gap_eV": 0.32, "onset_of_direct_absorption_at_10_per_μm_eV": 1.16, "direct_absorption_at_589_nm_per_μm": 74, "efficiency_of_an_ideal_solar_cell_0.5_μm_thick_by_direct_absorption_percent": 5.5}, "structure": {"cell": {"a": 4.009, "c": 38.682}, "sites": [["Ge", "3a", 0, 0, 0], ["Sb", "6c", 0, 0, 0.4236], ["Se", "6c", 0, 0, 0.1302], ["Se", "6c", 0, 0, 0.2923]], "relaxed_in": "r²SCAN+rVV10", "starting_structure": "a calculated one from the Open Quantum Materials Database"}, "ground_state": {"method": "r²SCAN+rVV10", "program": "dft", "energy_above_hull_meV_per_atom": 30, "magnetic_order": "none"}, "notes_on_the_results": {"notes": ["Every transition is moved up by 0.12 eV, which without the coupling would make the least direct gap 0.41 eV, as in HSE06. The coupling narrows r²SCAN's least direct gap by 0.09 eV, to 0.20 eV, which the shift makes 0.33 eV. It narrows r²SCAN's band gap by 0.09 eV, and the same change turns the 0.41 eV in HSE06 into 0.33 eV.", "Direct absorption that is under 1 per μm, but can still matter in a thick piece, begins at the least direct gap of 0.33 eV.", "Some polarisation reaches 1 per μm at 0.62 eV, and at 0.73 eV all of them do, a spread of 0.12 eV. By axis, it is first reached at 0.62 eV across c and 0.73 eV along c.", "Up to 7 eV, the mean ε₂, smoothed, has a peak of 44 at 2.4 eV.", "Light of 589 nm lies above the direct gap, so the index there is the real part of a complex one, which we haven't tested and which can change fast with the wavelength. The mean index doesn't rise from 656 nm to 486, where it is 6.12 and 4.59, so it has no Abbe number.", "Sunlight (AM1.5G) offers 68.5 mA/cm² above the band gap of 0.33 eV, of which a film 500 nm thick on a mirror, with no reflection at its front, absorbs 62.5. With only the radiative loss of a perfect absorber with that gap, a film's efficiency would be 5.5%.", "Without the coupling, by the same functional and shift, absorption would reach 1 per μm at 0.80 eV, which is 0.39 eV above its band gap of 0.41 eV; at 589 nm the absorption would be 77 per μm and the index 5.74; a film's efficiency would be 8.7%.", "The onsets share the error of HSE06's gap. In our tests on 27 semiconductors to which it gave under 1 eV, HSE06 missed the measured gap by 0.2 eV on average.", "The remaining notes are on the crystal's structure and ground state.", "In r²SCAN+rVV10, a gap as narrow as this crystal's is often half the real one, or less."]}, "run_times": {"this_property": ["r²SCAN single point, 2 runs (7 atoms): 5 s (64 k-points) and 7 s (256 k-points) on 4 vCPUs (AMD EPYC).", "r²SCAN single point with band energies, 3 runs (7 atoms, 128 k-points): from 5 s (bands at 3 k-points) to 12 s (bands at 89 k-points) on 4 vCPUs, summing to 23 s.", "HSE06 single point with band energies, 2 runs (7 atoms, 100 k-points): 23 s (bands at 3 k-points) and 30 s (bands at 5 k-points) on 16 vCPUs (AMD EPYC).", "r²SCAN+SOC single point with band energies (7 atoms, 100 k-points, with a search for the band edges over many further k-points): 10 s on 16 vCPUs (AMD EPYC).", "r²SCAN+SOC ground state and band symmetries (7 atoms, 6×6×6 k-mesh): 29 s on 16 vCPUs (AMD EPYC).", "r²SCAN+SOC single point with independent-particle optics (7 atoms, 256 k-points, 6,912-point k-mesh for the optics, 68 empty bands): 24 min on 16 vCPUs (AMD EPYC).", "r²SCAN single point with independent-particle optics (7 atoms, 256 k-points, 6,912-point k-mesh for the optics, 34 empty bands): 1.7 min on 16 vCPUs (AMD EPYC).", "r²SCAN single point with independent-particle optics (7 atoms, 196 k-points, 34 empty bands): 2.8 min on 4 vCPUs (AMD EPYC).", "Together these used 7.5 vCPU-hours."]}}